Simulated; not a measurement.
{"material": "P4/mmm MnPd(110) on Cmcm ZrTe₅(010)", "family": "joints between two conductors", "design": {"substrate": "ZrTe5", "film": "MnPd", "fit": 1}, "method": "One abrupt interface between two stoichiometric slabs in vacuum, at 0 K, with the film strained to the substrate. Indices are on the axes of each space group's standard setting. Each crystal was relaxed beforehand in r²SCAN+rVV10 in VASP. The learned potential PET-MAD ranked its faces and endings, and with D3 chose the arrangement, and but for magnetic metals and some other magnets set the film's thinning and inner displacements and each slab's far face, which DFT holds as they are. r²SCAN+rVV10 in our DFT code (PAW, 480 eV, dipole correction) relaxed up to 6 Å on each side of the interface, and the same atoms of each slab alone, for up to three pairs of endings. The values are those of the pair with the highest work of separation less the cost of its two cuts, which is the potential's less what the bare slabs gain in DFT.", "check_against_measurements": {"summary": "The works were compared with published values for 30 pairs. The 6 pairs of solid elements, whose values rest on estimated surface energies, were 0.27 J/m² off (root mean square), but the 24 of a metal on a carbide, nitride or boride, mostly measured as liquid drops and then raised by 28% (the median by which the solid metals' calculated surface energies exceed their liquids' measured surface tensions), were 1.3 J/m² too high on average, and their differences hardly beat predicting none (1.15 against 1.26 J/m²). The work functions of 41 faces, nearly all of elements, were 0.31 eV off, and 0.11 eV too low on average. Works between other compounds, and the distance, are unchecked. About a fifth of the library was added after this comparison: most of its magnets, ordered alloys and semimetals, every crystal of over 24 atoms, and those with Pr, Nd or a noble gas.", "properties": {"work of separation": {"bar": "missed, with an error in a change of 1.18 J/m², against a bar of 0.45 and 1.44 for predicting no change", "least_change_taken_as_resolved": "1.45 J/m²"}, "contact potential": {"bar": "missed, with an error in a change of 0.41 eV, against a bar of 0.30 and 0.82 for predicting no change", "least_change_taken_as_resolved": "0.45 eV"}}}, "warnings": ["r²SCAN often makes a magnetic metal's moments too large, as it may MnPd's.", "Nothing tests how far the two crystals would react in time, or whether this interface could be grown. Other faces, endings or oxygen contents can give very different values."], "caution": "Some of these results are doubtful; see the notes after them.", "substrate": {"formula": "ZrTe5", "space_group": "Cmcm", "lattice_lengths_A": [4.016, 14.85, 13.684], "face": "(010)", "cells_in_the_ending": 1, "outer_planes_before_relaxing": "Te₂, ZrTe at 1.6 Å, Te₂ at 2.1 Å", "on_the_relaxed_bare_face": "each element's outermost atom lies at a depth of 0.0 Å for Te and 1.7 Å for Zr", "bare_work_function_eV": 4.51}, "film": {"formula": "MnPd", "space_group": "P4/mmm", "lattice_lengths_A": [2.842, 2.842, 3.6], "face": "(110)", "cells_in_the_ending": 1, "outer_planes_before_relaxing": "MnPd, MnPd at 2.0 Å", "on_the_relaxed_bare_face": "each element's outermost atom lies at a depth of 0.0 Å for Mn and 0.2 Å for Pd", "note": "The lattice lengths are the unstrained crystal's, and the bare levels the strained film's.", "bare_work_function_eV": 4.39}, "fit": "4 cells of MnPd(110) on 1 of ZrTe₅(010), with [1-10] along [100], in 55.0 Å² and 72 atoms; the film is strained by −0.1% and −5.0% in the plane and +2.8% along its normal", "values": {"work_of_separation_J_per_m2": 1.13, "shortest_distance_across_A": 2.69, "contact_potential_eV": -0.12}, "standard_errors": {"contact_potential_eV": 0.12}, "definitions": {"work_of_separation_J_per_m2": "The energy to part the interface into two relaxed slabs, with the film still strained.", "shortest_distance_across_A": "The shortest distance between an atom of the substrate and one of the film.", "contact_potential_eV": "The film's work function less the substrate's, on the bare faces that join.", "standard_errors": "Rough allowances for tied endings, a field in a slab, charge in r²SCAN's bands or a semimetal's gap on the k-mesh. They aren't statistical, and leave out the method's own error."}, "search": ["the learned potential PET-MAD, with D3's dispersion, relaxed 32 placings, and has a work of separation of 1.67 J/m² for this one", "ZrTe₅ ends, before relaxing and in one cell of its face, in Te₂, ZrTe at 1.6 Å, Te₂ at 2.1 Å", "MnPd ends, before relaxing and in one cell of its face, in MnPd, MnPd at 2.0 Å", "MnPd's (110) is (100) on the fcc-like axes that are often used for it", "the potential has no spin, and was given V in place of Mn", "in the search, magnetic MnPd kept its bulk's structure throughout"], "other_endings": [], "bonding": "shortest distance across 2.69 Å (Mn–Te, the film's atom first); contacts within 1.17 times their covalent radii and 0.7 Å of both atoms' shortest: Mn–Te 10.9 per nm² at 2.69–2.77 Å, Pd–Te 10.9 per nm² at 2.74–2.84 Å", "magnetism": ["bulk MnPd is antiferromagnetic, with 4.1 µB on Mn, which came lowest from 6 collinear starts in VASP's r²SCAN before it was relaxed, by 89 meV for each magnetic atom; longer and non-collinear orders weren't tried, and the real crystal's may differ", "in our DFT code's spheres, which differ from VASP's, its magnetic atoms nearest the interface have 4.0 to 4.1 µB on Mn, against 4.3 µB on Mn at the bare face; inside the slab they have 4.1 µB on Mn", "MnPd's cells are counted as magnetic ones, and its slab's moments needn't cancel", "with spins started as in the bulk, the joined cell has −0.6 µB, and its parts −0.1"], "moments_of_the_structures_atoms_bohr_magnetons": [0.0, 0.0, -0.0, -0.0, -0.0, -0.0, -0.0, -0.0, 0.0, -0.0, 0.0, 0.0, -0.0, -0.0, 0.0, -0.02, -0.0, -0.0, -0.03, -0.02, 0.09, -0.01, -0.04, -0.04, -0.08, -4.24, 4.08, 0.01, -0.03, -4.07, 4.07, 0.03, -0.04, -4.03, 4.1, 0.04, -0.08, -4.24, 4.08, 0.01, -0.03, -4.08, 4.08, 0.03, -0.04, -4.1, 4.03, 0.04, -0.08, -4.24, 4.08, 0.02, -0.02, -4.07, 4.07, 0.02, 0.0, -4.03, 4.1, 0.12, -0.08, -4.24, 4.07, 0.02, -0.02, -4.06, 4.05, 0.02, 0.0, -4.04, 4.09, 0.12], "structure": {"cell_A": [[4.016, 0.0, 0.0], [0.0, 13.684, 0.0], [0.0, 0.0, 38.4]], "symbols": "Te Te Te Zr Te Te Te Te Zr Te Te Te Te Te Te Zr Te Te Te Te Zr Te Te Te Pd Mn Mn Pd Pd Mn Mn Pd Pd Mn Mn Pd Pd Mn Mn Pd Pd Mn Mn Pd Pd Mn Mn Pd Pd Mn Mn Pd Pd Mn Mn Pd Pd Mn Mn Pd Pd Mn Mn Pd Pd Mn Mn Pd Pd Mn Mn Pd", "substrate_atoms": 24, "positions_from_the_learned_potential_A": [[2.0, 2.04, 6.55], [2.0, 4.79, 6.54], [4.01, 10.27, 7.94], [4.01, 3.42, 8.24], [2.0, 7.71, 8.63], [2.0, 12.81, 8.64], [4.01, 5.96, 9.81], [4.01, 0.89, 9.81], [2.01, 10.26, 10.18], [2.0, 3.43, 10.46], [4.02, 11.64, 11.86], [4.02, 8.88, 11.86], [0.0, 2.04, 13.92], [0.0, 4.8, 13.92], [1.99, 10.27, 15.85], [2.01, 3.43, 15.48], [0.01, 7.75, 16.35], [3.99, 12.8, 16.35], [2.0, 5.63, 17.32], [2.01, 1.23, 17.33], [4.0, 10.27, 18.08], [3.99, 3.43, 19.54], [1.99, 12.03, 19.45], [2.0, 8.51, 19.45], [1.99, 8.56, 31.86], [4.0, 6.85, 31.86], [1.99, 6.85, 29.8], [4.0, 8.56, 29.8], [1.99, 8.56, 27.73], [4.0, 6.85, 27.73], [1.99, 6.85, 25.67], [4.0, 8.56, 25.67], [1.99, 8.56, 23.6], [4.0, 6.85, 23.6], [1.99, 6.85, 21.54], [4.0, 8.56, 21.54], [1.99, 11.99, 31.86], [4.0, 10.27, 31.86], [1.99, 10.27, 29.8], [4.0, 11.99, 29.8], [1.99, 11.99, 27.73], [4.0, 10.27, 27.73], [1.99, 10.27, 25.67], [4.0, 11.99, 25.67], [1.99, 11.99, 23.6], [4.0, 10.27, 23.6], [1.99, 10.27, 21.54], [4.0, 11.99, 21.54], [1.99, 1.72, 31.86], [4.0, 0.01, 31.86], [1.99, 0.01, 29.8], [4.0, 1.72, 29.8], [1.99, 1.72, 27.73], [4.0, 0.01, 27.73], [1.99, 0.01, 25.67], [4.0, 1.72, 25.67], [1.99, 1.72, 23.6], [4.0, 0.01, 23.6], [1.99, 0.01, 21.54], [4.0, 1.72, 21.54], [1.99, 5.14, 31.86], [4.0, 3.43, 31.86], [1.99, 3.43, 29.8], [4.0, 5.14, 29.8], [1.99, 5.14, 27.73], [4.0, 3.43, 27.73], [1.99, 3.43, 25.67], [4.0, 5.14, 25.67], [1.99, 5.14, 23.6], [4.0, 3.43, 23.6], [1.99, 3.43, 21.54], [4.0, 5.14, 21.54]], "relaxed_positions_A": [[2.0, 2.04, 6.55], [2.0, 4.79, 6.54], [4.01, 10.27, 7.94], [4.01, 3.42, 8.24], [2.0, 7.71, 8.63], [2.0, 12.81, 8.64], [4.01, 5.96, 9.81], [4.01, 0.89, 9.81], [2.01, 10.26, 10.18], [2.0, 3.43, 10.46], [4.02, 11.64, 11.86], [4.02, 8.88, 11.86], [0.0, 2.04, 13.92], [0.0, 4.8, 13.92], [2.0, 10.27, 16.01], [2.01, 3.42, 15.47], [-0.01, 7.78, 16.45], [4.0, 12.75, 16.45], [2.0, 5.55, 17.34], [2.0, 1.29, 17.34], [4.0, 10.26, 18.24], [4.0, 3.43, 19.54], [2.0, 12.14, 19.52], [2.0, 8.39, 19.52], [1.99, 8.56, 31.94], [4.0, 6.85, 31.94], [1.99, 6.85, 29.88], [4.0, 8.56, 29.88], [1.99, 8.56, 27.81], [4.0, 6.85, 27.81], [1.99, 6.86, 25.73], [4.0, 8.57, 25.71], [1.99, 8.56, 23.62], [4.0, 6.84, 23.64], [1.99, 6.68, 21.59], [4.0, 8.53, 21.52], [1.99, 11.98, 31.94], [4.0, 10.27, 31.94], [1.99, 10.27, 29.88], [4.0, 11.98, 29.88], [1.99, 11.98, 27.81], [4.0, 10.27, 27.81], [1.99, 10.27, 25.71], [4.0, 11.97, 25.71], [1.99, 11.98, 23.62], [4.0, 10.27, 23.59], [1.99, 10.27, 21.56], [4.0, 12.01, 21.52], [1.99, 1.72, 31.94], [4.0, 0.0, 31.94], [1.99, 0.0, 29.88], [4.0, 1.72, 29.88], [1.99, 1.72, 27.81], [4.0, 0.0, 27.81], [1.99, -0.01, 25.73], [4.0, 1.7, 25.76], [1.99, 1.73, 23.72], [4.0, 0.01, 23.64], [1.99, 0.17, 21.59], [4.0, 1.76, 21.71], [1.99, 5.14, 31.94], [4.0, 3.43, 31.94], [1.99, 3.43, 29.88], [4.0, 5.14, 29.88], [1.99, 5.14, 27.81], [4.0, 3.43, 27.81], [1.99, 3.43, 25.76], [4.0, 5.15, 25.77], [1.99, 5.13, 23.72], [4.0, 3.43, 23.72], [1.99, 3.43, 21.45], [4.0, 5.09, 21.71]], "largest_force_eV_per_A": 0.055}, "notes_on_the_results": {"warnings": ["ZrTe₅ has few states at its Fermi level, which its faces, strain or doping can therefore move, and it's calculated without spin–orbit coupling. On this k-mesh its slab shows a gap of 0.24 eV, within which that level is unsure, and the standard errors allow half of it.", "The joined cell has rearranged, moving an atom of Te in ZrTe₅ by 1.7 Å, and another search could end elsewhere."]}, "run_times": ["structure search with the learned potential PET-MAD and D3 (72 atoms): 145 s on 16 vCPUs (AMD EPYC).", "r²SCAN+rVV10 relaxation of a slab in our DFT code, 3 runs (24 to 72 atoms): 26 to 648 s each on 16 vCPUs (AMD EPYC).", "r²SCAN+rVV10 single point of a slab in our DFT code, 2 runs (48 to 72 atoms): 62 to 283 s each on 60 vCPUs (AMD EPYC).", "r²SCAN+rVV10 single point of a slab in our DFT code (24 atoms): 55 s on 16 vCPUs (AMD EPYC)."]}